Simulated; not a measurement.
{"film": "amorphous In–Ga–Zn oxide (In:Ga:Zn = 5:1:6)", "defect": "one H in an oxygen vacancy", "method": "Plane-wave PAW DFT in VASP 6.6.1, with the potentials In_d, Ga_d_GW, Zn, O and H, at 450 eV, in a periodic amorphous cell of about 72 metal atoms, made self-consistent at the one k-point (¼, ¼, ¼). Each run begins with a rough one in PBEsol, which in a charged cell gives a BRMIX warning, as it starts from neutral atoms. Every run is a single point at a structure that r²SCAN relaxed in our DFT code, in a cell that a learned potential had quenched. A defect's structure is a minimum from a search about one site. It needn't be the lowest there, nor its charge the stable one. The cell has one defect for about 100 O, and a uniform background cancels any charge. Its O are matched to the perfect film's by the least movement, which also names any vacant site, and a distance from the defect is from the nearest of that site and its H. r²SCAN and LAK are meta-GGAs, and HSE06 is a screened hybrid. A quadrupole coupling, as NMR sees it, is C_Q = eQV_zz/h, where V_zz is the largest principal value in size of the electric field gradient at the nucleus, with the atoms at rest and no spin. η is that tensor's asymmetry, from 0 to 1, and near 1 the sign of C_Q means little. Q is 2.85783 for ²H, −25.58 for ¹⁷O, 772 for ¹¹⁵In, 107 for ⁷¹Ga and 122 for ⁶⁷Zn, in mb (Pyykkö, Mol. Phys. 116, 1328, 2018), the last good to 8%. The cores are frozen, so their polarisation is left out. The atoms described are any H, any hydroxyl's O, the nearest metal to any H on metal and, where electrons are trapped, the nearby metal or pair of metals whose spheres gain most s electrons in r²SCAN. Beside an H, those must also match the metals that hold the electrons in our DFT code. If that leaves no O or no metal, the most changed one is added, which is that within 4 Å whose 1s level the defect moves most, up or down. In, Ga and Zn count as bonded to O within 2.65, 2.35 and 2.5 Å, and to H within 2.45, 2.2 and 2.25, and H to O within 1.3.", "film's_making": "The film is modelled by 7 cubic, periodic and stoichiometric cells of 162 atoms, with no surface and no hydrogen of their own. A learned potential cooled each from a melt, at 10 K/ps from 1,900 to 700 K, at no pressure. 1 more of this film's cells was dropped for beginning to crystallise. r²SCAN relaxed the cells to zero pressure, though a cube keeps a shear stress of about 1 GPa, and aged them: it put a vacancy (neutral, and +2) or a proton at each O, or a hydride beside each metal atom, relaxed, undid that and relaxed again, and kept any form that was over 0.04 eV lower with no O–O or metal–metal bond. A wider search can still find lower ones. A sputtered or ALD film isn't made so, and its structure may differ.", "known_errors": "Against PySCF's r²SCAN with all electrons in 11 small molecules, the gradients at In, Ga and Zn were on average 10 to 12% too small with the usual potentials, and 2 to 4% with semicore ones, which free the next s and p shells. With either they were about 4% too small at O, and 3% too large at H. In four cells of amorphous InGaZnO₄, semicore potentials raised In's by 10%, Ga's by 9% and Zn's by 4%. No value here is corrected for that. In five defects' cells with the usual potentials, a cutoff of 600 eV or four k-points moved an element's in r²SCAN by under 1% on average. No larger cell was tried, and no second code has repeated a film.", "lab_check": "Against seven measured couplings of Zn, Ga and O in crystalline oxides and hydroxides, r²SCAN's median miss was 20%, which misses our bar of 15%, LAK's 20% and HSE06's 18%. r²SCAN's were 20 to 26% too small at three Ga, 43% at the one Zn, and up to 17% too large at three O. With semicore potentials, which we tried afterwards, its median miss was 18%. We found none at In or H, or in a film.", "series": "Quadrupole couplings: single H atoms in oxygen vacancies in amorphous In–Ga–Zn oxide (In:Ga:Zn = 5:1:6)", "cell": {"name": "cell 7, site 101", "atoms_with_no_defect": "In30 Ga6 Zn36 O90", "side_Å": 12.73, "film's_density_g/cm³": 6.14}, "charge": "−1", "hydrogen_is": "H on metal", "metals_about_the_vacant_site_in_the_perfect_film": "In2Zn2", "atoms_within_4_Å_of_the_defect_or_described_below,_by_their_numbers_in_this_cell,_xyz_in_Å": "the vacant site: 2.57 0.00 -2.10; H 161: 0.00 0.00 0.00; O 152: 2.00 -0.75 -0.87; In 19: 2.14 -1.27 -2.91; In 27: -1.09 -1.30 0.23; Zn 40: 3.11 1.38 -3.12; Zn 45: 1.44 1.11 -0.96; Zn 49: 3.80 -1.02 -0.45; O 126: -0.25 2.03 -1.23; O 103: 1.59 1.84 0.91; Zn 53: -1.79 0.90 -1.68; O 132: 2.91 2.64 -1.50; O 151: -2.81 -0.22 -0.25; Zn 44: -0.17 2.77 0.65; O 76: -1.52 -1.05 2.26; Zn 71: 1.44 -2.57 0.21; O 93: 5.12 0.94 -3.31; O 141: 1.53 -1.61 2.14; In 16: 2.08 0.50 2.43; O 72: -0.90 0.02 -3.15; O 131: -1.70 2.26 1.68; O 84: 3.43 -3.08 -3.00; O 149: -0.46 -3.27 0.45; O 121: 5.56 -1.35 -1.11; O 140: -1.77 -2.33 -1.84; O 97: 0.79 -1.95 -4.43; O 91: 1.07 -3.19 -1.71; O 92: 3.92 -0.12 1.27; O 155: 3.31 2.89 -4.36; O 148: 3.27 -0.88 -5.68; In 25: -1.75 0.78 3.28; O 77: 0.41 0.51 3.79; O 153: 3.41 -2.89 0.37; Zn 46: 3.19 2.84 0.49; Ga 31: 1.40 -0.79 -5.77; In 15: -3.62 1.55 0.64", "about_this_form": ["A wider search in r²SCAN has since found a lower form at this site and charge.", "In r²SCAN this form's highest filled level lies over the conduction edge or within 0.3 eV of it, so in a larger cell the band may take its electrons.", "Its H is bonded as at charge +1, and metals nearby trap the two further electrons. Except in Ga-rich films with no In, such forms nearly always lie over their site's form at +1 in HSE06, even with the Fermi level at the conduction edge."], "nuclei": [{"nucleus": "²H of atom 161", "is": "an H on metal", "neighbours_(and_how_many_O_each_metal_has)": "In at 1.71 Å (4 O), Zn at 2.05 Å (4 O); nearest O at 2.31 and 2.39 Å", "C_Q_MHz": {"r²SCAN": 0.076, "LAK": 0.08, "HSE06": 0.077}, "η": {"r²SCAN": 0.02, "LAK": 0.01, "HSE06": 0.03}}, {"nucleus": "¹⁷O of atom 84", "is": "the most changed O within 4 Å", "neighbours_(and_how_many_O_each_metal_has)": "Ga at 1.86 Å (4 O), Zn at 2.01 Å (4 O), Zn at 2.04 Å (4 O), In at 2.23 Å (4 O)", "from_the_defect_Å": 3.32, "in_the_perfect_film": "Ga at 1.80 Å (4 O), Zn at 1.94 Å (4 O), Zn at 1.96 Å (4 O)", "moved_from_there_Å": 0.12, "in_the_perfect_film_in_r²SCAN": {"C_Q_MHz": 2.56, "η": 0.74}, "C_Q_MHz": {"r²SCAN": -2.06, "LAK": -2.01, "HSE06": -2.08}, "η": {"r²SCAN": 0.86, "LAK": 0.78, "HSE06": 0.97}}, {"nucleus": "¹¹⁵In of atom 27", "is": "the nearest metal to an H on metal", "neighbours": "O at 2.08, 2.08, 2.09 and 2.41 Å; H at 1.71 Å; nearest metal Zn at 2.84 Å", "from_the_defect_Å": 1.71, "in_the_perfect_film": "O at 2.03, 2.03, 2.04, 2.07 and 2.52 Å; nearest metal Zn at 2.92 Å", "moved_from_there_Å": 0.13, "in_the_perfect_film_in_r²SCAN": {"C_Q_MHz": 249, "η": 0.62}, "C_Q_MHz": {"r²SCAN": -244, "LAK": -243, "HSE06": -255}, "η": {"r²SCAN": 0.94, "LAK": 0.93, "HSE06": 0.94}}, {"nucleus": "¹¹⁵In of atom 19", "is": "a metal with a share of the trapped electrons", "neighbours": "O at 2.11, 2.14, 2.23 and 2.51 Å; nearest metal Zn at 2.83 Å", "from_the_defect_Å": 1.56, "in_the_perfect_film": "O at 2.09, 2.10, 2.14, 2.14 and 2.26 Å; nearest metal Zn at 2.94 Å", "moved_from_there_Å": 1.32, "s_electrons_gained_in_r²SCAN": 0.13, "in_the_perfect_film_in_r²SCAN": {"C_Q_MHz": 255, "η": 0.96}, "C_Q_MHz": {"r²SCAN": 275, "LAK": 278, "HSE06": 293}, "η": {"r²SCAN": 0.51, "LAK": 0.44, "HSE06": 0.43}}, {"nucleus": "⁶⁷Zn of atom 40", "is": "a metal with a share of the trapped electrons", "neighbours": "O at 1.96, 2.07 and 2.07 Å; nearest metal Zn at 2.75 Å", "from_the_defect_Å": 1.81, "in_the_perfect_film": "O at 1.93, 1.96, 1.99 and 2.02 Å; nearest metal Zn at 2.87 Å", "moved_from_there_Å": 0.37, "s_electrons_gained_in_r²SCAN": 0.06, "in_the_perfect_film_in_r²SCAN": {"C_Q_MHz": 25.4, "η": 0.56}, "C_Q_MHz": {"r²SCAN": -14.8, "LAK": -15.9, "HSE06": -16.2}, "η": {"r²SCAN": 0.59, "LAK": 0.54, "HSE06": 0.56}}], "other_atoms_within_4_Å": {"columns": "the atom (and its neighbours), its distance from the defect in Å, C_Q in MHz in the perfect film in r²SCAN, the same here in r²SCAN, LAK and HSE06, and η here in r²SCAN", "rows": ["O 152 (InZn3, was In2Zn2) 1.55 -2.47 -2.12 -2.02 -2.24 0.57", "Zn 45 (4 O and 1 H, was 5 O) 1.95 -14.8 -20.0 -20.4 -21.1 0.68", "Zn 49 (4 O) 2.30 13.7 26.1 26.4 -27.0 0.95", "O 126 (Zn4) 2.39 1.70 1.49 1.41 1.53 0.50", "O 103 (InZn3) 2.59 1.78 2.42 2.32 2.51 0.40", "Zn 53 (4 O) 2.62 22.3 23.0 23.5 23.5 0.84", "O 132 (InZn3) 2.74 -3.54 -4.72 -4.45 -4.93 0.59", "O 151 (In2Zn2) 2.83 -2.48 -2.77 -2.57 -2.95 0.29", "Zn 44 (4 O, was 5 O) 2.85 11.3 -13.9 -14.1 -14.2 0.92", "O 76 (In3Zn) 2.91 -1.57 -1.33 -1.20 -1.45 0.58", "Zn 71 (5 O, was 6 O) 2.96 -21.4 23.8 24.3 23.7 0.43", "O 93 (In3Zn) 2.98 3.09 2.58 2.48 2.83 0.20", "O 141 (In3Zn) 3.08 2.96 1.84 1.71 1.99 0.56", "In 16 (6 O) 3.24 -113 -129 -127 -136 0.44", "O 72 (InGaZn, was In2GaZn) 3.28 3.20 4.17 3.94 4.34 0.21", "O 131 (In2Zn2) 3.29 2.70 2.47 2.29 2.66 0.29", "O 149 (InZn3) 3.33 -1.53 -2.59 -2.49 -2.73 0.26", "O 121 (In2Zn2) 3.42 2.15 1.14 1.10 1.20 0.78", "O 140 (In2Zn2) 3.46 3.25 3.66 3.40 3.86 0.58", "O 97 (In3Ga) 3.51 3.57 2.15 2.00 2.20 0.74", "O 91 (InGaZn2) 3.54 -1.64 1.72 1.58 1.83 0.73", "O 92 (In2Zn2) 3.63 2.15 2.12 1.98 2.20 0.87", "O 155 (In2Zn2) 3.74 3.58 3.02 2.84 3.25 0.16", "O 148 (In2Ga) 3.75 -5.55 -5.59 -5.36 -5.81 0.64", "In 25 (6 O) 3.80 169 168 167 179 0.96", "O 77 (In3Zn) 3.84 1.98 2.02 1.81 2.20 0.12", "O 153 (In2Zn2) 3.89 -2.06 -2.05 -1.87 -2.27 0.46", "Zn 46 (4 O) 3.90 -13.9 -17.2 -17.4 -17.8 0.24", "Ga 31 (4 O) 3.93 -16.7 -17.0 -17.0 -17.8 0.26", "In 15 (6 O) 3.99 220 224 222 236 0.80"]}, "run_times": ["r²SCAN ground state, with core levels and field gradients, in VASP, 2 runs (162 atoms): 623 to 1,442 s each on 16 vCPUs (AMD EPYC, Intel Xeon).", "LAK ground state, with core levels and field gradients, in VASP (162 atoms): 831 s on 16 vCPUs (AMD EPYC).", "HSE06 ground state, with core levels and field gradients, in VASP (162 atoms): 3,045 s on 16 vCPUs (AMD EPYC)."]}